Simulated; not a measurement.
{"film": "amorphous Ga₂O₃", "guest": "W", "charge": "0", "method": "Plane-wave PAW DFT in our DFT code, at Γ, in fixed periodic cells with one added atom of the guest. Many starts were proposed by a learned potential, and r²SCAN found every structure here, with a cutoff of 330 eV, coarse grids and a held total spin. Energies are single points at those structures, with a free spin and the program's search for lower electronic states, in r²SCAN, r²SCAN+rVV10 and PBEsol at 570 eV, and in HSE06 and DD-PBE0 at 510 eV. (The cutoffs are smooth, and the program's warnings quote their upper ends, 10% higher.) Another method may prefer another site, spin or path than r²SCAN's. DD-PBE0 is PBE0 with 1/ε∞ of exact exchange, here 0.29. A full shell with a wide gap was tested for a magnetic state only in r²SCAN. There is no spin–orbit coupling, and no thermal or zero-point term. A cell's highest filled and lowest empty Kohn–Sham levels are given where they lie at the guest, shifted for its images, which can put them outside the gap.", "cells": "The film is modelled by 6 periodic cells, with no surface, which were chosen from 8 for a low energy and a wide gap. First the learned potential PET-MAD-S 1.6 quenched them from the melt at a median rate of about 50 K/ps, with springs to keep hot anions from pairing. r²SCAN, in an earlier build of our DFT code, then aged each by keeping whichever of over 100 local disturbances lowered it, and r²SCAN+rVV10 relaxed it to zero stress. This record uses 2 of them.", "check_against_measurements": "This film and charge haven't been checked. In the method's main check, which it missed, singly charged ions' barriers in SiO₂ and As₂Se₃ were about a quarter too low. Six looser comparisons were from 56% too low to 31% too high, and four disputed or doubtful measurements were missed by factors of 2 to 9.", "known_errors": "Cells' barriers scatter by a median 21% of their mean. A missed chain leaves a barrier too high, and a missed site too low. Searched twice as hard from another seed, 11 barriers under 2.8 eV moved by a mean of 7% (37% at worst). Higher ones are usually too high: 11 moved by a mean of 12% (39% at worst), mostly downwards. The RPA, at r²SCAN's structures, differed from 113 full shells' barriers by a mean of 4%, and VASP's r²SCAN from 14 barriers by 1%. In cells four times as large, 9 barriers at charge +1 moved by a mean of 1.4%, and 3 other saddles weren't found again. Real films have rarer and deeper traps, and other defects, than a few small cells do.", "film_alone": {"atoms_in_a_cell": {"Ga": 42, "O": 63}, "density_g_per_cm3": 5.33, "r²SCAN_permittivity_at_Γ_as_a_median_of_three_cells": {"static": 11.27, "optical": 3.47}, "gap_at_Γ_eV": {"r²SCAN": 2.6, "r²SCAN+rVV10": 2.55, "PBEsol": 1.95, "HSE06": 3.78, "DD-PBE0": 4.93}}, "definitions": "A cell's barrier is the highest top on the lowest chain of hops found that takes the guest from its lowest site to a site at least 10 Å away, and counts from the lowest site. The search, in r²SCAN, pulled the guest from the low sites in many directions, ran elastic bands between some of them, converged the saddles that mattered, and relaxed to both sides of each. The other methods were run only at the first site and r²SCAN's one or two highest tops, so they can miss their own highest. It's that atom's own barrier, with no field and no other defect. The charge is the whole cell's, and the barrier has no correction for its images. The film's strain energy is that of its atoms as they stand, with the guest taken away, over the untouched film. Its lasting change compares the last site with the first, each emptied and relaxed. Two of the film's atoms count as bonded up to 0.33 Å over their covalent radii's sum, unless both are Si, Ge, B or P and they share two or more N, O or C neighbours. A bond is listed as broken or made only if their distance also changes by over 0.5 Å, and a metal's contacts with metals, Si or Ge aren't listed.", "mean_barrier_eV": {"r²SCAN": 5.57, "r²SCAN+rVV10": 5.53, "PBEsol": 5.06, "HSE06": 5.7, "DD-PBE0": 5.82}, "methods_spread_percent_of_r²SCAN's": 14, "methods_agree_on_the_cells'_order": true, "rates": {"about": "log₁₀ of the rate a second of such a move, from each method's mean barrier, with an assumed prefactor of 10¹³ a second, no field, and the film and the charge unchanged. An error of 0.2 eV is 1.5 powers of ten at 400 °C.", "100 °C": {"r²SCAN": -62.2, "r²SCAN+rVV10": -61.7, "PBEsol": -55.3, "HSE06": -64.0, "DD-PBE0": -65.6, "r²SCAN's_slowest_and_fastest_cells": [-75.4, -49.1]}, "400 °C": {"r²SCAN": -28.7, "r²SCAN+rVV10": -28.4, "PBEsol": -24.9, "HSE06": -29.7, "DD-PBE0": -30.6, "r²SCAN's_slowest_and_fastest_cells": [-36.0, -21.4]}}, "by_cell": {"cell 1": {"search": "4 paths that a learned potential proposed, 707 pulls and 31 bands met 606 sites and 54 converged saddles, in 43,776 force calls, of which the last 10,361 gained little or nothing. It had gone on from a lower site that was found after it first ended.", "barrier_eV": {"r²SCAN": 6.54, "r²SCAN+rVV10": 6.51, "PBEsol": 6.11, "HSE06": 6.67, "DD-PBE0": 6.76}, "r²SCAN": {"lowest_site": {"film's_bonds_changed": {"broken": {"Ga–O": 20}, "made": {"Ga–O": 13}}, "neighbours_Å": "O 1.74, O 1.79, O 1.82, O 1.95, O 2.05", "guest's_Bader_charge_e": 3.02, "cell's_moment_μB": 0, "lowest_empty_level": {"over_the_film's_valence_edge_eV": 3.8, "share_on_the_guest": 0.5}, "film's_strain_energy_eV": 15.59, "atoms_within_3.6_Å_of_the_guest_xyz": "O 1.37 -1.07 0.13; O -0.89 -0.03 1.55; O -1.17 -1.05 -0.92; O 0.93 1.65 0.45; O 0.02 1.16 -1.69; Ga 1.26 2.58 -1.40; Ga -0.98 -1.74 -2.65; Ga -2.74 -0.03 2.04; O -0.30 -2.66 2.17; Ga 1.09 2.47 2.14; Ga 3.27 -0.02 1.39; Ga -0.42 0.79 -3.45"}, "highest_top": {"distance_from_the_lowest_site_Å": 3.3, "film's_bonds_changed_since_then": {"broken": {"Ga–O": 21}, "made": {"Ga–O": 23}}, "neighbours_Å": "O 1.71, O 1.79, O 1.80, Ga 2.58", "guest's_Bader_charge_e": 2.18, "cell's_moment_μB": 0, "lowest_empty_level": {"over_the_film's_valence_edge_eV": 3.24, "share_on_the_guest": 0.55}, "film's_strain_energy_eV": 15.46, "atoms_within_3.6_Å_of_the_guest_xyz": "O -0.23 -1.18 1.22; O 1.78 0.26 -0.02; O -1.10 -0.72 -1.23; Ga -0.75 1.37 2.05; Ga 1.89 2.19 0.80; O -1.30 2.20 -1.59; Ga -2.26 -2.03 -0.46; O 1.21 1.03 -2.67; O -2.50 1.38 1.37; Ga -0.63 1.12 -2.91; O 2.03 -1.80 -1.81; Ga 2.98 -0.20 -1.68; O 0.85 2.43 2.29; O 2.27 -1.28 2.43; O 1.47 3.21 -0.58"}, "hops": [{"top_eV": 3.92, "top_is": "the highest point of a pull or a band, as no saddle converged", "neighbours_at_the_top_Å": "O 1.81, O 1.88, O 1.98, O 2.08, O 2.10, O 2.14, O 2.27, O 2.83", "next_site_eV": 1.64, "neighbours_there_Å": "O 1.81, O 1.82, O 1.87, O 2.08, O 2.11, O 2.38", "guest_moves_Å": 1.4, "film's_largest_move_Å": 2.1}, {"top_eV": 5.96, "top_is": "the highest point of a pull or a band, as no saddle converged", "neighbours_at_the_top_Å": "O 1.79, O 1.88, O 2.02, O 2.06, O 2.66, O 2.74", "next_site_eV": 1.61, "neighbours_there_Å": "O 1.88, O 1.89, O 1.89, O 1.99, O 2.01, Ga 2.62, O 2.68", "guest_moves_Å": 0.7, "film's_largest_move_Å": 1.7, "lesser_sites_passed": 7}, {"top_eV": 6.54, "top_is": "the highest point of a pull or a band, as no saddle converged", "neighbours_at_the_top_Å": "O 1.71, O 1.79, O 1.80, Ga 2.58", "next_site_eV": 3.51, "neighbours_there_Å": "O 1.81, O 1.92, O 1.97, O 1.99, O 2.19, O 2.40, Ga 2.56", "guest_moves_Å": 4.3, "film's_largest_move_Å": 2.0, "lesser_sites_passed": 3}, {"top_eV": 5.74, "top_is": "the highest point of a pull or a band, as no saddle converged", "neighbours_at_the_top_Å": "O 1.82, O 1.83, O 2.06, O 2.21, O 2.35, Ga 2.50, O 2.51, O 2.86", "next_site_eV": 0.83, "neighbours_there_Å": "O 1.76, O 1.87, O 1.91, O 2.00, O 2.04, O 2.13", "guest_moves_Å": 0.9, "film's_largest_move_Å": 2.3, "lesser_sites_passed": 6}, {"top_eV": 5.03, "neighbours_at_the_top_Å": "O 1.74, O 1.83, O 1.88, O 1.93, O 2.81, O 2.85, O 2.86", "next_site_eV": 2.84, "neighbours_there_Å": "O 1.83, O 1.92, O 1.96, O 1.98, O 2.10, O 2.32, Ga 2.58", "guest_moves_Å": 3.0, "film's_largest_move_Å": 1.6, "lesser_sites_passed": 5}, {"top_eV": 5.0, "top_is": "the highest point of a pull or a band, as no saddle converged", "neighbours_at_the_top_Å": "O 1.81, O 1.95, O 1.95, O 1.99, O 2.09, Ga 2.52", "next_site_eV": 2.69, "neighbours_there_Å": "O 1.81, O 1.94, O 1.95, O 1.99, O 2.07, O 2.09, O 2.27", "guest_moves_Å": 2.7, "film's_largest_move_Å": 1.5, "lesser_sites_passed": 2}], "film's_bonds_changed_at_the_end": {"broken": {"Ga–O": 33}, "made": {"Ga–O": 30}}, "lasting_change_in_the_film_eV": 2.23}}, "cell 2": {"search": "192 pulls and 13 bands met 180 sites and 11 converged saddles, in 10,911 force calls, of which the last 5,317 gained little or nothing.", "barrier_eV": {"r²SCAN+rVV10": 4.55, "PBEsol": 4.0, "HSE06": 4.72, "DD-PBE0": 4.87}, "r²SCAN": {"lowest_site": {"film's_bonds_changed": {"broken": {"Ga–O": 16}, "made": {"Ga–O": 10}}, "neighbours_Å": "O 1.76, O 2.00, O 2.02, O 2.03, O 2.56, Ga 2.60", "guest's_Bader_charge_e": 2.1, "cell's_moment_μB": 0.0, "guest's_Hirshfeld_moment_μB": 0.74, "film's_strain_energy_eV": 8.83, "atoms_within_3.6_Å_of_the_guest_xyz": "O 0.49 -0.35 -1.66; O -0.04 1.94 -0.51; O 0.02 0.90 1.81; O -0.26 -1.59 1.23; O -2.31 1.08 0.24; Ga 2.57 -0.35 0.16; Ga -1.78 1.32 2.12; Ga 1.46 2.15 1.86; O -0.83 -2.88 -1.22; O 2.02 -2.67 -0.06; O 2.91 1.38 1.02; Ga 0.63 2.58 -2.08; Ga -1.90 2.70 -0.72; Ga 0.37 -3.35 0.38; Ga 1.98 -0.25 -2.93; Ga 0.63 -1.69 3.05; O -2.45 -0.33 2.61"}, "highest_top": {"distance_from_the_lowest_site_Å": 5.4, "film's_bonds_changed_since_then": {"broken": {"Ga–O": 9}, "made": {"Ga–O": 12}}, "neighbours_Å": "O 2.01, O 2.03, O 2.03, O 2.03, O 2.09, O 2.38, O 2.69", "guest's_Bader_charge_e": 2.33, "cell's_moment_μB": 2.0, "guest's_Hirshfeld_moment_μB": 1.45, "lowest_empty_level": {"over_the_film's_valence_edge_eV": 3.37, "share_on_the_guest": 0.59}, "film's_strain_energy_eV": 12.31, "atoms_within_3.6_Å_of_the_guest_xyz": "O -1.56 -1.01 -0.76; O 1.39 0.89 1.17; O 1.20 -1.41 -0.83; O 0.16 0.68 -1.91; O -1.40 0.57 1.45; O 0.02 -1.62 1.74; Ga 0.13 0.62 2.57; O -0.22 2.68 0.09; Ga -1.56 -2.19 0.73; Ga 0.15 -1.11 -2.56; Ga 1.69 2.51 0.11; Ga 2.95 -1.93 -0.24; Ga 1.50 1.57 -2.84; O -2.75 1.57 -1.66"}, "hops": [{"top_eV": 2.69, "top_is": "the highest point of a pull or a band, as no saddle converged", "neighbours_at_the_top_Å": "O 1.89, O 1.91, O 1.98, Ga 2.45, O 2.45, O 2.72", "next_site_eV": 0.26, "neighbours_there_Å": "O 1.93, O 2.04, O 2.05, O 2.06, Ga 2.54, O 2.68", "guest_moves_Å": 0.1, "film's_largest_move_Å": 0.5}, {"top_eV": 2.14, "neighbours_at_the_top_Å": "O 1.83, O 1.96, O 2.09, Ga 2.64", "next_site_eV": 1.37, "neighbours_there_Å": "O 1.81, O 1.99, O 2.15, O 2.17, Ga 2.54, O 2.86", "guest_moves_Å": 1.5, "film's_largest_move_Å": 0.6}, {"top_eV": 4.32, "top_is": "the highest point of a pull or a band, as no saddle converged", "neighbours_at_the_top_Å": "O 1.96, O 2.08, O 2.09, O 2.11, O 2.12, Ga 2.67", "next_site_eV": 2.01, "neighbours_there_Å": "O 2.00, O 2.08, O 2.09, O 2.10, O 2.13, O 2.14", "guest_moves_Å": 3.0, "film's_largest_move_Å": 1.4, "lesser_sites_passed": 6}, {"neighbours_at_the_top_Å": "O 2.01, O 2.03, O 2.03, O 2.03, O 2.09, O 2.38, O 2.69", "next_site_eV": 3.07, "neighbours_there_Å": "O 1.92, O 1.96, O 2.03, O 2.16, O 2.46, Ga 2.48", "guest_moves_Å": 2.9, "film's_largest_move_Å": 0.7, "lesser_sites_passed": 2}, {"top_eV": 3.73, "neighbours_at_the_top_Å": "O 1.85, O 1.96, O 2.09, O 2.30, Ga 2.46, O 2.84", "next_site_eV": 2.43, "neighbours_there_Å": "O 2.03, O 2.08, O 2.11, O 2.12, O 2.17, O 2.19, O 2.25, Ga 2.61", "guest_moves_Å": 1.6, "film's_largest_move_Å": 1.2, "lesser_sites_passed": 3}, {"top_eV": 3.68, "top_is": "the highest point of a pull or a band, as no saddle converged", "neighbours_at_the_top_Å": "O 1.93, O 1.96, O 2.01, O 2.08, O 2.19, O 2.32, Ga 2.70", "next_site_eV": 2.42, "neighbours_there_Å": "O 1.91, O 1.98, O 2.01, O 2.12, O 2.12, O 2.22", "guest_moves_Å": 3.1, "film's_largest_move_Å": 1.6, "lesser_sites_passed": 3}], "film's_bonds_changed_at_the_end": {"broken": {"Ga–O": 14}, "made": {"Ga–O": 10}}, "lasting_change_in_the_film_eV": 0.0}}}, "doubts": ["Some of these results are doubtful; see the notes after them."], "notes_on_the_results": {"doubts": ["At the lowest site in cell 1, in r²SCAN, r²SCAN+rVV10, PBEsol, HSE06 and DD-PBE0, an electron lies in the film, away from the guest.", "At the lowest site in cell 1, the program questions the state or energy in HSE06 and DD-PBE0 (gap_may_close).", "At the highest top in cell 1, in r²SCAN, r²SCAN+rVV10, PBEsol, HSE06 and DD-PBE0, an electron lies in the film, away from the guest.", "At the highest top in cell 1, the program questions the state or energy in HSE06 and DD-PBE0 (gap_may_close).", "The highest top in cell 1 is the highest point of a pull or a band, as no saddle converged, so it's rough, and more often too high than too low.", "In cell 1 the guest leaves the film damaged, so a lower way probably exists, which may be a collective one.", "At the lowest site in cell 2, in r²SCAN, r²SCAN+rVV10, PBEsol, HSE06 and DD-PBE0, an electron lies in the film, away from the guest.", "At the lowest site in cell 2, the state in r²SCAN, r²SCAN+rVV10 and PBEsol has a moment of about 0 μB, but the structure was found with 2.", "At the lowest site in cell 2, the program questions the state or energy in HSE06 and DD-PBE0 (gap_may_close).", "At the highest top in cell 2, in r²SCAN, r²SCAN+rVV10, PBEsol, HSE06 and DD-PBE0, an electron lies in the film, away from the guest.", "At the highest top in cell 2, the program questions the state or energy in HSE06 and DD-PBE0 (gap_may_close)."]}, "run_times": ["further relaxations at one charge, in r²SCAN at the searches' cutoff, in our DFT code, 2 runs (106 atoms): 115 to 198 s each on one H100.", "a stretch of the search for hops, in r²SCAN at the searches' cutoff, in our DFT code, 8 runs (106 atoms): 309 to 1,538 s each on one H100.", "searches for saddles and their ends with a learned potential, and not DFT, 6 runs (106 atoms): 411 to 1,101 s each on one shared H100.", "saddles from proposed paths, in r²SCAN at the searches' cutoff, in our DFT code (106 atoms): 222 s on one H100.", "bands that could complete a lower chain, in r²SCAN at the searches' cutoff, in our DFT code, 2 runs (106 atoms): 71 to 98 s each on one H100.", "relaxations of the film with the guest taken out, in r²SCAN at the searches' cutoff, in our DFT code, 3 runs (105 atoms): 250 to 966 s each on 4 vCPUs (AMD EPYC 9755).", "single points in r²SCAN, with the search for lower states, in our DFT code, 9 runs (105 to 106 atoms): 102 to 957 s each on 8 vCPUs (AMD EPYC 9755).", "single points in r²SCAN, then r²SCAN+rVV10, then PBEsol, with the search for lower states, in our DFT code, 4 runs (106 atoms): 220 to 356 s each on 8 vCPUs (AMD EPYC 9755).", "single points in HSE06, then DD-PBE0, with the search for lower states, in our DFT code, 4 runs (106 atoms): 28 to 42 s each on one H100."]}